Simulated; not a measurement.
{"formula": "SrMgGe", "space_group": "Pnma", "property": "point defect", "of": {"defect": "As on Ge's site"}, "method": {"name": "r²SCAN supercell at one k-point, searched from several starting structures in PBEsol, corrected for its size, and set against HSE06's band edges", "program": "VASP 6.6.1, with our DFT code for the band edges and the permittivity, and pydefect 0.10.1 for the correction", "known_error": "Twenty donors' levels were 0.15 eV from measured ones on average, but the seven deeper than 0.1 eV were 0.4 off and the worst 1.4; formation energies were 0.5 eV off for Schottky and Frenkel pairs, nearly all in halides, and a like calculation of neutral oxygen vacancies was 0.8 eV off."}, "notes": ["Aligned by the mean electrostatic potential, HSE06's valence-band top lies 0.12 eV below r²SCAN's, and its conduction-band bottom 0.02 eV below r²SCAN's, whose gap is 0.30 eV with the supercell's settings. Unless it is said below, a deep level stays put while those edges move, so its depth changes by that edge's shift.", "Only the nearest neighbours are listed, so longer bonds may be left out.", "The remaining notes are on the crystal's structure and ground state.", "A real form can lie above another if it is made at high pressure or temperature. DFT can also misrank two forms, as r²SCAN puts rutile above anatase, and hcp Co above bcc."], "caution": "Some of these results are doubtful; see the notes after them.", "structure": {"cell": {"a": 7.842, "b": 4.605, "c": 8.567}, "sites": [["Sr", "4c", 0.0151, 0.25, 0.1834], ["Mg", "4c", 0.1413, 0.25, 0.5629], ["Ge", "4c", 0.2803, 0.25, 0.8914]], "relaxed_in": "r²SCAN", "starting_structure": "a calculated one from the Materials Project"}, "values": {"host_band_gap_eV": 0.39, "stable_charges": [1, 0], "further_charges_may_be_stable": true, "transition_levels": [{"charges": "+1/0", "above_valence_band_eV": 0.39, "below_conduction_band_eV": 0.01, "kind": "shallow donor"}], "formation_energy_with_fermi_level_at_valence_band_top_eV": {"+1": 0.1, "0": 0.48}, "formation_energy_with_fermi_level_in_mid_gap_eV": 0.3, "growth_for_these_energies": {"favours_the_defect": "most", "chemical_potentials_from_elements_at_0_K_eV": {"As": -2.61, "Ge": -1.31}, "in_equilibrium_with": ["elemental Mg", "solid Sr₂MgAs₂ from OQMD"]}}, "ground_state": {"method": "r²SCAN", "program": "our DFT code", "energy_above_hull_meV_per_atom": 11, "magnetic_order": "none"}, "notes_on_the_results": {"notes": ["Charges from +1 to −1 were calculated, in a supercell of 48 atoms whose images lie 11.6 Å apart. There, at one mean-value k-point, away from Γ, VASP relaxed ten defect structures with PBEsol, and then, with r²SCAN, the best at each charge that the defect held. A relaxation stops, often at its first step in the second functional, once it is predicted to gain under 4 meV more in the first or 8 meV in the second, and that gain is counted. One that runs out of steps may have up to 50 meV left. The size correction (after Kumagai and Oba) uses a static permittivity of 23 to 31 by axis, from our DFT code's perturbation theory with r²SCAN. That functional gives this crystal a direct gap of only 0.32 eV, so the permittivity is a rough one, from a coarse k-mesh that avoids the points of high symmetry.", "The level (+1/0) is shallow: no deeper state of its electron was found by a search that began in PBEsol, and a hydrogen-like model with a calculated band mass of 0.3 free-electron masses binds it by under 0.01 eV.", "At a charge of +1, it has 4 Mg at 2.83 to 3.09 Å and 5 Sr at 3.25 to 3.36 Å, where Ge had 4 Mg at 2.80 to 3.02 Å and 5 Sr at 3.25 to 3.33 Å.", "At a charge of −1 the extra electrons spread widely from each of the search's usual starting structures that settled in PBEsol, whose conduction band lies too low. So four distorted starting structures were relaxed again at a k-point where that band lies 0.26 eV higher. None gave a settled structure with those electrons localised in the gap. A DX centre isn't ruled out.", "The remaining notes are on the crystal's structure and ground state.", "The crystal lies 11 meV per atom above another structure of this formula, one built by analogy with a form of BaMgGe, in space group P4/nmm.", "In r²SCAN, a gap as narrow as this crystal's is often half the real one, or less."]}, "run_times": {"this_property": ["Our DFT code, r²SCAN single point (12 atoms, 45 k-points): 9 s on 4 vCPUs (AMD EPYC).", "Our DFT code, HSE06 single point with band energies (12 atoms, 54 k-points, bands at 4 k-points): 85 s on 16 vCPUs (AMD EPYC).", "Our DFT code, r²SCAN single point with band energies (12 atoms, 72 k-points, bands at 4 k-points): 10 s on 4 vCPUs (AMD EPYC).", "Our DFT code, r²SCAN DFPT permittivity and Born charges with their ground state (12 atoms, 45 k-points): 1.7 min on 16 vCPUs (AMD EPYC).", "Our DFT code, r²SCAN DFPT Γ-point phonons with their ground state (12 atoms, 45 k-points): 11 min on 16 vCPUs (AMD EPYC).", "pydefect, finite-size charge corrections, 9 runs: 2 to 4 s each on 4 vCPUs (Intel Xeon), summing to 25 s.", "Its runs, timed or not, include those on the perfect crystal, and any on an element, but not those behind its hull of competing phases."]}}